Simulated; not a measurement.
{"formula": "Ba7Ir12B12", "space_group": "R-3m", "property": "magnetic moments under pressure", "method": {"name": "r²SCAN, from cells of slightly less and more volume with the shape and atoms relaxed, at 0 K", "program": "dft", "known_error": "In our tests of r²SCAN on three strongly magnetic metals, the net moment's fall with pressure was within 12% of the measured one in two of them, but three times too small in YFe₂, and in 29 crystals whose d ln m/d ln V was 1 or more, another meta-GGA found no magnetic order in half, and typically differed by a factor of two in the rest."}, "notes": ["The values leave out spin–orbit coupling.", "The remaining notes are on the crystal's structure and ground state.", "r²SCAN can give a metal moments that are too large, or that the real one lacks, and can choose the wrong order."], "caution": "The crystal's structure or ground state is in some doubt; see the notes after the results.", "structure": {"cell": {"a": 15.334, "c": 8.385}, "sites": [["Ba", "3a", 0, 0, 0], ["Ba", "18h", 0.1014, 0.8986, 0.6909], ["Ir", "18g", 0.3305, 0, 0.5], ["Ir", "18h", 0.1266, 0.8734, 0.1378], ["B", "18f", 0.2272, 0, 0], ["B", "18f", 0.4404, 0, 0]], "relaxed_in": "r²SCAN", "starting_structure": "a measured one from the Crystallography Open Database"}, "values": {"log_moment_slope_with_log_volume": null, "hydrostatic_bulk_modulus_GPa": 115}, "ground_state": {"method": "r²SCAN", "program": "dft", "energy_above_hull_meV_per_atom": 0, "magnetic_order": "ferromagnetic", "kind_of_order_is_decided_in_this_method": false}, "notes_on_the_results": {"notes": ["With 2% less and more volume (steps of 0.02 in ln V), and the shape and atoms relaxed, in the same magnetic order, the pressure changes by +2.40 and −2.21 GPa, which is a bulk modulus of 115 GPa. Each 1% of volume changes a by 0.37% and c by 0.27%.", "The moments are too weak for a slope, at 0.032 μB per atom. From the squeezed cell to the stretched one, the integral of the spin density's size is 0.032, 0.032 and 0.032 μB per atom.", "The remaining notes are on the crystal's structure and ground state.", "The magnetic order is undecided, since no order with opposed spins was tried."]}, "run_times": {"this_property": ["r²SCAN relaxation in a fixed cell, 5 runs (31 atoms, 175 k-points, spin-polarised): from 91 s (3 steps) to 3.3 min (6 steps) on 16 vCPUs (AMD EPYC), summing to 10 min."]}}